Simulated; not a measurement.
{"formula": "Bi2MgInO6", "space_group": "R3", "property": "refractive index and optical absorption", "method": {"name": "r²SCAN by independent particles, moved to HSE06's gap, without excitons, local fields, phonons or spin–orbit coupling", "program": "dft", "known_error": "We have no test on magnets, and in our tests on 54 other crystals with direct gaps over 1.2 eV, it missed the refractive index measured below the gap by 3% on average."}, "notes": ["The onsets share the error of HSE06's gap. We have no test on such magnets, and in our tests on 44 magnetic insulators of 3d metals HSE06 missed the measured gap by 0.7 eV on average.", "Coordinates of k are in the reciprocal axes of the conventional cell.", "The remaining notes are on the crystal's structure and ground state.", "The gap of an oxide of Zn, Cd, In or tetravalent Sn in r²SCAN is often half the real one.", "r²SCAN can choose the wrong magnetic order, or give one to a crystal that really has none."], "caution": "Some of these results are doubtful; see the notes after them.", "structure": {"cell": {"a": 5.666, "c": 14.565}, "sites": [["Bi", "3a", 0, 0, 0], ["Bi", "3a", 0, 0, 0.4911], ["Mg", "3a", 0, 0, 0.7106], ["In", "3a", 0, 0, 0.2133], ["O", "9b", 0.063, 0.6969, 0.2771], ["O", "9b", 0.0782, 0.3586, 0.7733]], "relaxed_in": "r²SCAN", "starting_structure": "a calculated one from the Alexandria database"}, "values": {"refractive_index_at_long_wavelengths": 2.51, "electronic_permittivity": 6.3, "refractive_index_at_589_nm": 2.59, "refractive_index_at_589_nm_by_polarisation": {"across c": 2.71, "along c": 2.32}, "birefringence_at_long_wavelengths": 0.137, "birefringence_at_589_nm": 0.395, "abbe_number": null, "onset_of_direct_absorption_at_1_per_μm_eV": 1.14, "onset_above_band_gap_eV": 0.28, "onset_of_direct_absorption_at_10_per_μm_eV": 1.37, "direct_absorption_at_589_nm_per_μm": 0.026, "efficiency_of_an_ideal_solar_cell_0.5_μm_thick_by_direct_absorption_percent": 15.3}, "ground_state": {"method": "r²SCAN", "program": "dft", "energy_above_hull_meV_per_atom": 85, "magnetic_order": "ferromagnetic", "kind_of_order_is_decided_in_this_method": false}, "notes_on_the_results": {"notes": ["Every transition is moved up by 0.67 eV, which makes the least direct gap 1.12 eV, as in HSE06. The band gap in HSE06 is 0.86 eV, and without a phonon or the flip of a spin nothing is absorbed between the two.", "The transition across r²SCAN's least direct gap, at the zone-boundary point k = (0, 0, 1.5), is weak: its Kane energy 2|p|²/m is 0.17 eV, as a mean over polarisations (0.00 across c and 0.52 along c). The first transition at that point whose mean Kane energy is 1 eV or more lies 1.25 eV higher.", "Some polarisation reaches 1 per μm at 1.12 eV, and at 1.30 eV all of them do, a spread of 0.17 eV. By axis, it is first reached at 1.30 eV across c and 1.12 eV along c.", "Up to 8 eV, the mean ε₂, smoothed by 0.1 eV, has peaks of 5.1 at 1.4 eV, 3.9 at 2.6 eV, 5.1 at 5.4 eV and 6.6 at 6.6 eV.", "Light of 589 nm lies above the direct gap, so the index there is the real part of a complex one, which we haven't tested and which can change fast with the wavelength. The mean index rises by 0.4622 from 656 to 486 nm, for an Abbe number of 3.4, which doesn't count, since the crystal absorbs at or near those wavelengths.", "Sunlight (AM1.5G) offers 52.2 mA/cm² above the band gap of 0.86 eV, of which a film 500 nm thick on a mirror, with no reflection at its front, absorbs 29.8 by direct transitions. With only the radiative loss of a perfect absorber with that gap, a film's efficiency would be 15.3%. That is as uncertain as the absorption near the edge.", "The shift exceeds the gap that it corrects, so the strength of the absorption near the edge is uncertain. Where that absorption is strong, the index is uncertain too, even at long wavelengths. In a magnet one shift for all transitions is crude, and those within an ion's own shell, which colour many such crystals, are missing. If p, d or f levels of Bi form a band edge, spin–orbit coupling mixes them, which can brighten a weak or forbidden transition, though not one that parity forbids, and can shrink the spread between polarisations.", "The remaining notes are on the crystal's structure and ground state.", "The magnetic order is undecided, since the lowest states are too close to rank with confidence.", "The gap depends on the order: in r²SCAN and on the same k-points, another state, with opposed spins and no net moment, has a gap that is 0.08 eV wider.", "By the formula's charges, its Bi has a partly filled s shell, so in the real crystal those ions may split into two valences, and have no moments. In our tests the lowest forms of BaBiO₃, SrBiO₃ and BiO₂ had two Bi sites and no moments."]}, "run_times": {"this_property": ["HSE06 single point with band energies (10 atoms, 4×4×4 k-mesh, bands at 2 k-points, spin-polarised): 46 s on 16 vCPUs (AMD EPYC).", "r²SCAN single point with independent-particle optics (10 atoms, 392 k-points, 75 bands, k·p interpolation between the k-points, spin-polarised): 34 s on 16 vCPUs (AMD EPYC).", "r²SCAN single point with independent-particle optics (10 atoms, 392 k-points, 1 k-point for the optics, 13 empty bands, spin-polarised): 28 s on 16 vCPUs (AMD EPYC).", "Together these used 29 vCPU-minutes."]}}